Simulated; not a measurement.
{"formula": "NaLiCO3", "space_group": "P-6", "property": "elastic stiffness", "method": {"name": "r²SCAN, from the stresses under small strains with the atoms relaxed, at 0 K", "program": "dft", "known_error": "In our tests of r²SCAN on semiconductors and insulators without moments, the bulk modulus was typically 6% from the measured one (167 crystals), and the shear modulus 4%, mostly too high (57)."}, "notes": ["The remaining notes are on the crystal's structure and ground state.", "The gap in r²SCAN is typically 20 to 30% too narrow, by our tests."], "caution": "Some of these results are doubtful; see the notes after them.", "values": {"bulk_modulus_GPa": null, "shear_modulus_GPa": null, "young_modulus_GPa": null, "poisson_ratio": null, "elastically_stable": null, "elastic_constants_GPa": null, "density_g_per_cm3": 2.31}, "structure": {"cell": {"a": 14.302, "c": 3.28}, "sites": [["Na", "3j", 0.077, 0.2175, 0], ["Na", "3j", 0.1077, 0.5358, 0], ["Na", "3j", 0.4526, 0.2127, 0], ["Li", "3k", 0.2093, 0.7685, 0.5], ["Li", "3k", 0.2275, 0.1413, 0.5], ["Li", "3k", 0.5126, 0.414, 0.5], ["C", "1b", 0, 0, 0.5], ["C", "1d", "1/3", "2/3", 0.5], ["C", "1f", "2/3", "1/3", 0.5], ["C", "3j", 0.0151, 0.6804, 0], ["C", "3k", 0.3421, 0.0119, 0.5], ["O", "3j", 0.1165, 0.7107, 0], ["O", "3j", 0.2493, 0.233, 0], ["O", "3j", 0.4213, 0.3659, 0], ["O", "3k", 0.0813, 0.3376, 0.5], ["O", "3k", 0.0938, 0.0081, 0.5], ["O", "3k", 0.2403, 0.5799, 0.5], ["O", "3k", 0.3351, 0.0983, 0.5], ["O", "3k", 0.4355, 0.019, 0.5], ["O", "3k", 0.5722, 0.3232, 0.5]], "relaxed_in": "r²SCAN", "starting_structure": "a calculated one from the Materials Project"}, "ground_state": {"method": "r²SCAN", "program": "dft", "energy_above_hull_meV_per_atom": 0, "magnetic_order": "none"}, "notes_on_the_results": {"notes": ["A strain of about 1% moves atoms by up to 0.35 Å, too far for the stresses to be taken as linear in it, so there are no reliable elastic constants. The crystal is very soft along that motion, or unstable. Atoms of the site O9, counting that element's sites in the structure's order, move furthest, one of them roughly along c, under the strain ε₁ = −0.2%, ε₂ = −0.8%, ε₄ = +0.7%, ε₅ = −1.3%, ε₆ = −0.9% (x along a and y in the plane of a and b).", "A linear fit to the stresses all the same gives, in GPa, C₁₁ = 111, C₁₂ = 27.1, C₁₃ = 27.0, C₃₃ = 70.1, C₄₄ = −11.9 (atoms relaxed under strains of about 1%, x along a and y in the plane of a and b). By those the crystal would be mechanically unstable, but such a fit can't show that it is. These numbers may be far off, and don't count as results."]}, "run_times": {"this_property": ["r²SCAN relaxation in a fixed cell for the elastic constants, 4 runs (54 atoms, 36 k-points): from 57 s (5 steps) to 2.2 min (7 steps) on 16 vCPUs (Intel Xeon), summing to 6.1 min."]}}